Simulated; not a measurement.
{"formula": "PaNBr", "space_group": "R-3m", "property": "refractive index and optical absorption", "method": {"name": "r²SCAN+rVV10 by independent particles, moved to HSE06's gap, without excitons, local fields, phonons or spin–orbit coupling", "program": "dft", "known_error": "In our tests on 54 crystals with direct gaps over 1.2 eV, it missed the refractive index measured below the gap by 3% on average, while Abbe numbers were about a quarter too high, and absorption near the edge was often only half the measured."}, "notes": ["Local fields would lower the index and the absorption most for light polarised perpendicular to its layers. In our tests on four layered semiconductors, that index less the one within the layers was 0.2 to 0.6 too high, so a large birefringence may be half the real one, and a small one many times too small or of the wrong sign. If p, d or f levels of Pa form a band edge, spin–orbit coupling mixes them, which can brighten a weak or forbidden transition, though not one that parity forbids. r²SCAN+rVV10 misplaces the f levels of Pa, so the transitions from or to them are unreliable.", "The onsets share the error of HSE06's gap. In our three tests on gaps that end in an empty f level, HSE06 without spin–orbit coupling lay 0 to 1.1 eV above the measured optical gap.", "Coordinates of k are in the reciprocal axes of the conventional cell.", "The remaining notes are on the crystal's structure and ground state.", "Few compounds of Pa have been made, so a missing competing phase is likelier than usual.", "Where empty 5f levels set the gap, that in r²SCAN+rVV10 can be far narrower than a hybrid functional's, and we haven't tested it against measurement."], "caution": "Some of these results are doubtful; see the notes after them.", "values": {"refractive_index_at_long_wavelengths": 3.68, "electronic_permittivity": 13.6, "refractive_index_at_589_nm": 1.22, "refractive_index_at_589_nm_by_polarisation": {"across c": 1.38, "along c": 0.85}, "birefringence_at_long_wavelengths": 0.171, "birefringence_at_589_nm": 0.531, "abbe_number": null, "onset_of_direct_absorption_at_1_per_μm_eV": 0.88, "onset_above_band_gap_eV": 0.09, "onset_of_direct_absorption_at_10_per_μm_eV": 0.91, "direct_absorption_at_589_nm_per_μm": 18, "efficiency_of_an_ideal_solar_cell_0.5_μm_thick_by_direct_absorption_percent": 24.2}, "structure": {"cell": {"a": 3.902, "c": 29.926}, "sites": [["Pa", "6c", 0, 0, 0.2121], ["N", "6c", 0, 0, 0.1383], ["Br", "6c", 0, 0, 0.3857]], "relaxed_in": "r²SCAN+rVV10", "starting_structure": "a calculated one from the Alexandria database"}, "ground_state": {"method": "r²SCAN+rVV10", "program": "dft", "energy_above_hull_meV_per_atom": 0, "magnetic_order": "none"}, "notes_on_the_results": {"notes": ["Every transition is moved up by 0.39 eV, which makes the least direct gap 0.88 eV, as in HSE06. The band gap in HSE06 is 0.79 eV, and without phonons nothing is absorbed between the two.", "The transition across r²SCAN+rVV10's least direct gap, at a point near k = (0.35, 0, 0.89), is weak: its Kane energy 2|p|²/m is 0.07 eV, as a mean over polarisations (0.00 across c and 0.20 along c). No transition at that point up to 3.0 eV higher has a mean Kane energy of 1 eV. But absorption is strong just above that gap, so the transition across the least direct gap doesn't describe the edge.", "The polarisations' onsets lie close together: their spread, from where one reaches 1 per μm to where all do, is 0.01 eV.", "Up to 8 eV, the mean ε₂, smoothed by 0.1 eV, has 6 peaks, of which the lowest in energy and the most prominent are 20 at 1.0 eV, 4.2 at 2.0 eV, 4.6 at 2.5 eV and 6.9 at 4.2 eV.", "Light of 589 nm lies above the direct gap, so the index there is the real part of a complex one, which we haven't tested and which can change fast with the wavelength. The mean index doesn't rise from 656 nm to 486, where it is 2.32 and 1.95, so it has no Abbe number.", "Sunlight (AM1.5G) offers 55.1 mA/cm² above the band gap of 0.79 eV, of which a film 500 nm thick on a mirror, with no reflection at its front, absorbs 51.9 by direct transitions. With only the radiative loss of a perfect absorber with that gap, a film's efficiency would be 24.2%.", "Spin–orbit coupling, which is left out, narrows the least direct gap by 0.07 eV, and may move the onsets by as much."]}, "run_times": {"this_property": ["HSE06 single point with band energies (6 atoms, 121 k-points, bands at 5 k-points): 73 s on 16 vCPUs (Intel Xeon).", "HSE06 single point (6 atoms, 121 k-points): 48 s on 16 vCPUs (Intel Xeon).", "r²SCAN+rVV10 single point with independent-particle optics (6 atoms, 338 k-points, 169-point k-mesh for the optics, 75 bands, k·p interpolation between the k-points): 23 s on 4 vCPUs (AMD EPYC).", "r²SCAN+rVV10 single point with independent-particle optics (6 atoms, 338 k-points, 1 k-point for the optics, 33 empty bands): 23 s on 4 vCPUs (Intel Xeon).", "Together these used 35 vCPU-minutes."]}}